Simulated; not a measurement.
{"formula": "SnOF2", "space_group": "Pca2_1", "property": "infrared spectrum", "method": {"name": "r²SCAN+rVV10, from the harmonic vibrations at Γ and the Born charges, with the response to a field in r²SCAN", "program": "dft", "known_error": "In our tests of r²SCAN on 200 measured infrared and Raman lines of 41 crystals, half of the frequencies were within 1.6% and nine in ten within 7%, soft ones worst, but no intensity was compared with a measurement."}, "notes": ["By symmetry, the optical modes are 12A2, seen in Raman spectra alone; and 11A1 + 11B1 + 11B2, seen in both Raman and infrared spectra.", "Only a few kinds of bond are examined in naming a mode's motion, so it may also stretch others.", "The lines are at their harmonic, transverse frequencies. Stability away from Γ wasn't calculated. Intensities are areas, averaged over directions and for a mole of the formula as it's written. A relative one has the largest as 100, and is null where symmetry forbids the line. Brackets give the direction of the field that is absorbed. Only the main shares of the kinetic energy are given.", "The values leave out spin–orbit coupling.", "The remaining notes are on the crystal's structure and ground state.", "The gap of a halide in r²SCAN+rVV10 is typically 25 to 35% too narrow, by our tests."], "caution": "Some of these results are doubtful; see the notes after them.", "values": {"infrared_active_lines": 33, "strongest_line_cm-1": 480, "its_intensity_km_per_mol": 356, "total_intensity_km_per_mol": 1467, "highest_polar_longitudinal_frequency_cm-1": 709, "lines": [{"frequency_cm-1": 79, "symmetry": "B2 (∥ b)", "relative_intensity": 0, "raman_active": true, "kinetic_energy": "F 99%"}, {"frequency_cm-1": 80, "symmetry": "A1 (∥ c)", "relative_intensity": 17, "raman_active": true, "kinetic_energy": "F 86%"}, {"frequency_cm-1": 99, "symmetry": "B2 (∥ b)", "relative_intensity": 0, "raman_active": true, "kinetic_energy": "Sn 63%, F 32%"}, {"frequency_cm-1": 105, "symmetry": "B1 (∥ a)", "relative_intensity": 7, "raman_active": true, "kinetic_energy": "Sn 66%, F 29%"}, {"frequency_cm-1": 105, "symmetry": "A1 (∥ c)", "relative_intensity": 0, "raman_active": true, "kinetic_energy": "F 91%"}, {"frequency_cm-1": 107, "symmetry": "A2", "relative_intensity": null, "raman_active": true, "kinetic_energy": "F 52%, Sn 46%"}, {"frequency_cm-1": 129, "symmetry": "B2 (∥ b)", "relative_intensity": 0, "raman_active": true, "kinetic_energy": "F 82%, Sn 18%"}, {"frequency_cm-1": 130, "symmetry": "A2", "relative_intensity": null, "raman_active": true, "kinetic_energy": "Sn 81%"}, {"frequency_cm-1": 140, "symmetry": "B1 (∥ a)", "relative_intensity": 12, "raman_active": true, "kinetic_energy": "F 72%, Sn 25%"}, {"frequency_cm-1": 149, "symmetry": "A1 (∥ c)", "relative_intensity": 4, "raman_active": true, "kinetic_energy": "Sn 55%, F 29%, O 16%"}, {"frequency_cm-1": 162, "symmetry": "A2", "relative_intensity": null, "raman_active": true, "kinetic_energy": "Sn 52%, F 47%"}, {"frequency_cm-1": 175, "symmetry": "A2", "relative_intensity": null, "raman_active": true, "kinetic_energy": "Sn 74%, F 23%"}, {"frequency_cm-1": 190, "symmetry": "B1 (∥ a)", "relative_intensity": 12, "raman_active": true, "kinetic_energy": "F 68%, O 19%"}, {"frequency_cm-1": 198, "symmetry": "A1 (∥ c)", "relative_intensity": 0, "raman_active": true, "kinetic_energy": "Sn 49%, F 48%"}, {"frequency_cm-1": 200, "symmetry": "B2 (∥ b)", "relative_intensity": 5, "raman_active": true, "kinetic_energy": "F 76%, Sn 21%"}, {"frequency_cm-1": 210, "symmetry": "A1 (∥ c)", "relative_intensity": 17, "raman_active": true, "kinetic_energy": "F 60%, Sn 34%"}, {"frequency_cm-1": 218, "symmetry": "A2", "relative_intensity": null, "raman_active": true, "kinetic_energy": "F 96%"}, {"frequency_cm-1": 229, "symmetry": "B1 (∥ a)", "relative_intensity": 0, "raman_active": true, "kinetic_energy": "F 73%, Sn 26%"}, {"frequency_cm-1": 242, "symmetry": "A2", "relative_intensity": null, "raman_active": true, "kinetic_energy": "F 93%"}, {"frequency_cm-1": 245, "symmetry": "B2 (∥ b)", "relative_intensity": 0, "raman_active": true, "kinetic_energy": "Sn 63%, F 29%"}, {"frequency_cm-1": 265, "symmetry": "A1 (∥ c)", "relative_intensity": 13, "raman_active": true, "kinetic_energy": "O 69%, Sn 22%"}, {"frequency_cm-1": 266, "symmetry": "B1 (∥ a)", "relative_intensity": 5, "raman_active": true, "kinetic_energy": "Sn 58%, F 39%"}, {"frequency_cm-1": 318, "symmetry": "B1 (∥ a)", "relative_intensity": 27, "raman_active": true, "kinetic_energy": "O 65%, F 31%"}, {"frequency_cm-1": 324, "symmetry": "B2 (∥ b)", "relative_intensity": 5, "raman_active": true, "kinetic_energy": "O 64%, Sn 23%"}, {"frequency_cm-1": 324, "symmetry": "A2", "relative_intensity": null, "raman_active": true, "kinetic_energy": "F 42%, O 37%, Sn 20%"}, {"frequency_cm-1": 362, "symmetry": "B1 (∥ a)", "relative_intensity": 22, "raman_active": true, "kinetic_energy": "F 78%, Sn 19%"}, {"frequency_cm-1": 369, "symmetry": "A1 (∥ c)", "relative_intensity": 0, "raman_active": true, "kinetic_energy": "F 70%, Sn 20%"}, {"frequency_cm-1": 382, "symmetry": "B2 (∥ b)", "relative_intensity": 7, "raman_active": true, "kinetic_energy": "F 70%, Sn 15%"}, {"frequency_cm-1": 404, "symmetry": "A2", "relative_intensity": null, "raman_active": true, "kinetic_energy": "F 50%, O 48%"}, {"frequency_cm-1": 422, "symmetry": "A1 (∥ c)", "relative_intensity": 2, "raman_active": true, "kinetic_energy": "F 85%", "motion": "stretches Sn–F"}, {"frequency_cm-1": 428, "symmetry": "B2 (∥ b)", "relative_intensity": 1, "raman_active": true, "kinetic_energy": "F 87%", "motion": "stretches Sn–F"}, {"frequency_cm-1": 476, "symmetry": "B1 (∥ a)", "relative_intensity": 0, "raman_active": true, "kinetic_energy": "F 59%, O 40%", "motion": "stretches Sn–F"}, {"frequency_cm-1": 480, "symmetry": "A1 (∥ c)", "relative_intensity": 100, "raman_active": true, "kinetic_energy": "O 81%"}, {"frequency_cm-1": 490, "symmetry": "A2", "relative_intensity": null, "raman_active": true, "kinetic_energy": "F 80%, O 16%", "motion": "stretches Sn–F"}, {"frequency_cm-1": 540, "symmetry": "B1 (∥ a)", "relative_intensity": 75, "raman_active": true, "kinetic_energy": "O 56%, F 38%", "motion": "stretches Sn–F"}, {"frequency_cm-1": 571, "symmetry": "A1 (∥ c)", "relative_intensity": 10, "raman_active": true, "kinetic_energy": "O 88%"}, {"frequency_cm-1": 572, "symmetry": "B2 (∥ b)", "relative_intensity": 12, "raman_active": true, "kinetic_energy": "O 94%"}, {"frequency_cm-1": 584, "symmetry": "A2", "relative_intensity": null, "raman_active": true, "kinetic_energy": "O 82%, F 16%"}, {"frequency_cm-1": 637, "symmetry": "B1 (∥ a)", "relative_intensity": 0, "raman_active": true, "kinetic_energy": "O 89%"}, {"frequency_cm-1": 641, "symmetry": "A2", "relative_intensity": null, "raman_active": true, "kinetic_energy": "O 82%"}, {"frequency_cm-1": 653, "symmetry": "B2 (∥ b)", "relative_intensity": 18, "raman_active": true, "kinetic_energy": "O 93%"}, {"frequency_cm-1": 659, "symmetry": "B2 (∥ b)", "relative_intensity": 26, "raman_active": true, "kinetic_energy": "F 85%", "motion": "stretches Sn–F"}, {"frequency_cm-1": 661, "symmetry": "A2", "relative_intensity": null, "raman_active": true, "kinetic_energy": "F 74%, O 16%", "motion": "stretches Sn–F"}, {"frequency_cm-1": 661, "symmetry": "B1 (∥ a)", "relative_intensity": 6, "raman_active": true, "kinetic_energy": "F 83%", "motion": "stretches Sn–F"}, {"frequency_cm-1": 684, "symmetry": "A1 (∥ c)", "relative_intensity": 2, "raman_active": true, "kinetic_energy": "F 82%, Sn 16%", "motion": "stretches Sn–F"}]}, "structure": {"cell": {"a": 5.159, "b": 7.509, "c": 5.164}, "sites": [["Sn", "4a", 0.0125, 0.1674, 0], ["O", "4a", 0.1461, 0.0628, 0.3478], ["F", "4a", 0.1701, 0.3881, 0.0748], ["F", "4a", 0.1811, 0.7407, 0.1782]], "relaxed_in": "r²SCAN+rVV10", "starting_structure": "a calculated one from the Open Quantum Materials Database"}, "ground_state": {"method": "r²SCAN+rVV10", "program": "dft", "energy_above_hull_meV_per_atom": 90, "magnetic_order": "none"}, "notes_on_the_results": {"notes": ["The Born charges, as means over directions and each element's atoms, are 3.90 for Sn, −1.87 for O and −1.01 for F. A line's dipole needn't follow from the mean Born charges, since their principal values run from −2.46 to −1.04 for O and from −1.90 to −0.71 for F.", "In this method a strain lowers the structure's energy, so it is mechanically unstable, and these values are for it undistorted."]}, "run_times": {"this_property": ["r²SCAN+rVV10 finite-difference Γ-point phonons with their ground state (16 atoms, 72 k-points): 2.2 min on 16 vCPUs (Intel Xeon).", "r²SCAN DFPT permittivity and Born charges with their ground state (16 atoms, 72 k-points, further k-points of its own for the field's response): 34 s on 16 vCPUs (Intel Xeon).", "Together these used 44 vCPU-minutes."]}}